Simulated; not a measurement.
{"formula": "MnAu6Ga2", "space_group": "C2/c", "property": "orbital make-up of the electronic states", "method": {"name": "r²SCAN, with Löwdin's projections of the states", "program": "our DFT code", "known_error": "In our tests on 61 crystals, our DFT code and VASP agreed within 0.05 eV on a centre and 1 point on a share nine times in ten, but another choice of orbitals often changes a share by 10 to 60% of itself, and typically moves a centre by 0.1 eV, or by 0.3 for an early metal's d and 0.7 for a metal's p."}, "notes": ["Our DFT code projects the states on free atoms' orbitals, made orthogonal by Löwdin's method, and our own script averages over energy, so counts and shares are approximate.", "A shell's centre is the mean energy of the middle 80% of its filled states, over all its element's atoms, and its marks are the means around their 10% and 90% points. Its count includes its share of the bonds, so a formally empty shell has one too.", "Energies are from the Fermi level, and states are counted down to −12 eV, or −17 for Ga 4s and Ga 4p. A shell may have gaps between its marks, so its centre is a mean and needn't be a level. Weight in a distant band can pull a mark far out, and the centre too.", "Densities of states are of both spins, and are converged to about 5%, except beside narrow peaks and in dips. Those at the Fermi level are averaged over about 0.1 eV, so beside a steep edge they take in its tail.", "The rest of the states lies in shells that aren't named, such as most elements' outer s, or in no orbital, as between the atoms. Most metals' empty p shells aren't projected on, so their neighbours' counts and shares take in part of that weight.", "These states are calculated without spin–orbit coupling, which would split Au 5d.", "The remaining notes are on the crystal's structure and ground state.", "r²SCAN can give a metal moments that are too large, or that the real one lacks, and can choose the wrong order."], "caution": "The crystal's structure or ground state is in some doubt; see the notes after the results.", "structure": {"cell": {"a": 16.234, "b": 9.197, "c": 4.283, "beta": 98.76}, "sites": [["Mn", "4e", 0, 0.1365, 0.25], ["Au", "8f", 0.0645, 0.3888, 0.5379], ["Au", "8f", 0.1061, 0.1045, 0.8047], ["Au", "8f", 0.246, 0.1052, 0.3557], ["Ga", "8f", 0.1599, 0.3373, 0.1039]], "relaxed_in": "r²SCAN", "starting_structure": "a calculated one from the Alexandria database"}, "values": {"filled_shells": {"Mn 3d": {"electrons_per_atom": 5.4, "centre_eV": -3.51, "lower_mark_eV": -5.6, "upper_mark_eV": -2.0}, "Au 5d": {"electrons_per_atom": 9.7, "centre_eV": -4.85, "lower_mark_eV": -6.5, "upper_mark_eV": -3.1}, "Ga 4s": {"electrons_per_atom": 1.4, "centre_eV": -6.67, "lower_mark_eV": -9.7, "upper_mark_eV": -1.1}, "Ga 4p": {"electrons_per_atom": 2.4, "centre_eV": -4.22, "lower_mark_eV": -7.7, "upper_mark_eV": -0.7}}, "states_at_the_fermi_level_per_eV_per_atom": 0.3, "mean_states_per_eV_per_atom_in_ranges_from_the_fermi_level": {"−1.5 to 0 eV": 0.31, "−0.3 to 0 eV": 0.29, "0 to 0.3 eV": 0.31, "0 to 1.5 eV": 0.35}, "shares_at_the_fermi_level_percent": {"Ga 4p": 27, "Au 5d": 18, "Mn 3d": 10, "Ga 4s": 9, "the rest": 36}, "states_at_the_fermi_level_per_eV_per_atom_of_its_element": {"Mn 3d": 0.27, "Au 5d": 0.082, "Ga 4s": 0.13, "Ga 4p": 0.36}}, "ground_state": {"method": "r²SCAN", "program": "our DFT code", "energy_above_hull_meV_per_atom": 68, "magnetic_order": "ferromagnetic", "kind_of_order_is_decided_in_this_method": false}, "notes_on_the_results": {"notes": ["Within 1.5 eV of the Fermi level the density of states, per eV and atom and averaged over about 0.1 eV, is highest (0.45) at the upper end of that range. Within 1.5 eV of the Fermi level it is lowest (0.29) at −0.15 eV.", "The remaining notes are on the crystal's structure and ground state.", "The magnetic order is undecided, since the lowest states are too close to rank with confidence."]}, "run_times": {"this_property": ["Our DFT code, r²SCAN single point with density of states (18 atoms, 225 k-points, 1,296-point k-mesh for the density of states, spin-polarised): 7.0 min on 16 vCPUs (Intel Xeon)."]}}